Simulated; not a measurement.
{"formula": "Li2CoSi2O6", "space_group": "Fdd2", "property": "Bader charges", "method": {"name": "r²SCAN+U (U = 2.3 eV on Co), with Bader's analysis of the density", "program": "our DFT code", "known_error": "In our tests on over 100 crystals, our DFT code's and VASP's mean charges of an element differed by 0.01 e in the median, and by about 0.3 e at most, in perchlorates, where our DFT code's match a calculation with all the electrons."}, "notes": ["Sites are numbered by element in the order of the structure's list, and are given only where an element's atoms differ by 0.05 e or more.", "A Bader charge is not an oxidation state: in a salt it's usually smaller, and in an alloy it also counts how the atoms share the space.", "Our own script averages the atoms' charges, and gives any maximum of the density on a bond between two like atoms of a non-metal or metalloid to those atoms.", "The remaining notes are on the crystal's structure and ground state.", "In our tests on oxides, the gap in r²SCAN with a U missed measured ones by 0.5 eV on average, and was about as often too wide as too narrow.", "r²SCAN+U can choose the wrong magnetic order, or give one to a crystal that really has none."], "caution": "The crystal's structure or ground state is in some doubt; see the notes after the results.", "structure": {"cell": {"a": 7.211, "b": 19.175, "c": 7.156}, "sites": [["Li", "16b", 0.0194, 0.1668, 0], ["Co", "8a", 0, 0, 0.0025], ["Si", "16b", 0.0654, 0.3321, 0.9312], ["O", "16b", 0.0226, 0.2436, 0.3986], ["O", "16b", 0.0249, 0.0843, 0.8396], ["O", "16b", 0.1034, 0.1118, 0.48]], "relaxed_in": "r²SCAN+U (U = 2.3 eV on Co)", "starting_structure": "a calculated one from the Materials Project"}, "values": {"mean_charges_e": {"Li": 0.9, "Co": 1.37, "Si": 3.32, "O": -1.63}, "charges_of_unlike_sites_e": {"O1": -1.59, "O2": -1.61, "O3": -1.7}, "mean_basin_volumes_Å3": {"Li": 3.1, "Co": 11.1, "Si": 2.8, "O": 16.7}}, "ground_state": {"method": "r²SCAN+U", "program": "our DFT code", "energy_above_hull_meV_per_atom": 11, "magnetic_order": "antiferromagnetic"}, "notes_on_the_results": {"notes": ["The remaining notes are on the crystal's structure and ground state.", "Learned potentials relaxed some other structures of this formula and put them higher, and DFT didn't calculate them, so one may still be lower."]}, "run_times": {"this_property": ["Our DFT code, r²SCAN+U single point with Bader charges (44 atoms, 72 k-points, spin-polarised): 1.9 min on 16 vCPUs (Intel Xeon)."]}}